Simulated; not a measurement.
{"material": "amorphous Hf₅₁Al₄₉ oxide", "nominal_atomic_percent": {"Al": 17.79, "Hf": 18.51, "O": 63.7}, "how_its_cells_were_made": "The learned potential PET-MAD-S 1.6 cooled 6 melts of about 101 atoms (starting temperature 4100 to 4500 K) at 91 to 98 K/ps, with its pressure corrected to DFT's, to 45% of their starting temperature, and then to 300 K in a few ps. VASP, in r²SCAN+rVV10 without spin, then relaxed each glass's atoms and volume at 0 K. Springs kept the hot anions from pairing. So fast a quench leaves more disorder than a real glass has, and the composition may really crystallise or unmix.", "cell": "Number 4 of 6. One cell's values scatter about the glass's.", "atoms_in_the_cell": {"Al": 18, "Hf": 19, "O": 65}, "structure": {"method": "A learned potential's quench, last relaxed in r²SCAN+rVV10 by our DFT code.", "cubic_cell_side_angstrom": 10.424, "positions_angstrom": {"Al": [[5.84, 8.5, 9.35], [1.58, 9.3, 3.34], [8.7, 1.51, 2.93], [3.07, 9.98, 5.74], [0.7, 6.35, 4.36], [10.14, 5.87, 7.14], [5.81, 9.35, 6.7], [2.7, 4.88, 1.16], [6.81, 3.4, 1.4], [2.45, 5.51, 8.7], [0.57, 8.58, 6.88], [8.23, 9.08, 4.74], [8.65, 8.74, 8.39], [0.68, 7.24, 9.84], [6.33, 4.41, 4.43], [3.65, 7.83, 7.69], [10.03, 3.45, 4.82], [5.73, 6.02, 1.7]], "Hf": [[6.76, 6.42, 6.64], [6.77, 8.75, 1.93], [2.49, 2.0, 3.27], [9.55, 7.37, 2.07], [7.89, 3.39, 7.21], [10.14, 3.88, 1.63], [10.37, 0.77, 5.72], [5.63, 0.85, 3.67], [0.35, 2.81, 8.66], [4.67, 0.79, 0.63], [4.73, 2.15, 6.26], [5.09, 3.65, 9.17], [2.62, 0.33, 8.68], [2.68, 4.59, 6.01], [4.12, 7.13, 4.13], [10.37, 10.41, 0.63], [7.35, 0.9, 9.18], [7.85, 5.84, 9.96], [3.15, 7.86, 0.87]], "O": [[6.28, 10.03, 10.4], [7.14, 9.76, 7.89], [8.75, 2.24, 8.71], [0.44, 4.81, 5.53], [3.39, 3.12, 4.88], [0.82, 6.07, 8.52], [9.42, 9.41, 6.35], [0.39, 7.11, 5.98], [2.89, 7.35, 9.29], [3.27, 9.85, 0.06], [0.9, 8.58, 0.72], [7.51, 7.82, 9.49], [2.46, 5.98, 4.45], [5.7, 7.35, 3.0], [10.41, 8.42, 8.56], [3.4, 4.56, 9.91], [9.11, 3.2, 3.39], [0.63, 3.78, 10.31], [9.49, 4.37, 7.86], [7.05, 1.83, 2.4], [8.58, 6.79, 7.49], [3.05, 8.41, 2.92], [5.1, 9.98, 2.16], [4.37, 3.86, 7.26], [6.93, 8.25, 5.81], [9.17, 0.28, 4.11], [9.7, 1.72, 1.47], [4.61, 9.42, 8.21], [6.79, 4.83, 8.29], [1.74, 6.28, 0.73], [3.92, 5.92, 1.97], [7.64, 4.76, 5.63], [4.17, 8.51, 5.73], [6.03, 2.72, 4.8], [5.18, 7.72, 0.45], [10.27, 5.53, 2.92], [1.81, 3.88, 7.71], [1.9, 3.64, 2.18], [4.26, 2.01, 2.19], [5.28, 5.69, 5.17], [3.92, 1.79, 9.35], [8.34, 4.11, 0.75], [3.31, 0.91, 6.85], [6.28, 2.18, 7.79], [8.4, 7.71, 3.65], [6.95, 9.8, 3.68], [7.45, 6.72, 1.37], [1.45, 0.37, 2.42], [1.42, 9.79, 5.08], [9.65, 6.47, 0.16], [5.45, 7.27, 7.91], [0.57, 7.9, 3.4], [2.25, 9.05, 7.31], [3.63, 0.56, 4.32], [5.75, 0.39, 5.75], [0.85, 1.09, 7.46], [1.14, 1.11, 9.87], [9.17, 2.41, 5.98], [5.97, 4.86, 0.26], [3.13, 6.18, 7.14], [8.98, 10.23, 9.55], [8.8, 9.27, 1.56], [0.89, 2.21, 4.57], [6.3, 4.55, 2.7], [6.2, 2.3, 0.02]]}}, "density": {"method": "The volume that VASP's r²SCAN+rVV10 gave after the learned potential's quench.", "known_error": "It was 4% from the measured density (root mean square) in 45 oxide glasses and dense films.", "g_per_cm3": 7.21}, "thermal_conductivity": {"method": "Calculated by the harmonic theory of Allen and Feldman, in r²SCAN+rVV10 without spin, by our plane-wave PAW DFT code. That relaxed the cell's atoms again at its volume, to 0.003 eV/Å, and found its force constants by perturbation theory, at 500 eV and Γ. They were interpolated to 4×4×4 wavevectors, with the long-ranged forces of the Born charges. A mode's diffusivity sums its couplings to the others by the heat flux, and we gave that sum's delta function a Gaussian's standard deviation of 1.3 meV, which is four spacings of the lower half of the modes. The modes have Bose–Einstein statistics, and the structure is frozen at every temperature. Anharmonicity, the long free paths of sound waves, any electrons' heat and a film's interfaces are left out.", "known_error": "It usually reads low, and it failed its check on films. For about 55 bulk oxide glasses at room temperature, it gave a median 0.8 of the measured value, and 0.65 to 1.1 for eight in ten. About a quarter of those were measured as diffusivities, which we multiplied by our own heat capacities. For 19 oxide and nitride films the median was 0.8 too, but that range was 0.5 to 1.6, and it predicted the changes between one laboratory's films no better than assuming none. In–Zn and In–Ga–Zn oxides read 0.45 to 0.75, and no oxide of Hf or Zr could be checked. Other temperatures are nearly unchecked, and the cold values can be much lower still, as Si₃N₄'s was at 100 K.", "at_300_k_w_per_m_k": 0.987, "along_x_y_and_z_at_300_k_w_per_m_k": [1.04, 0.943, 0.977], "by_temperature_w_per_m_k": {"100 K": 0.405, "150 K": 0.607, "200 K": 0.772, "250 K": 0.896, "300 K": 0.987, "400 K": 1.1, "500 K": 1.17, "600 K": 1.21}}, "dielectric_response": {"method": "Perturbation theory in r²SCAN+rVV10 by our DFT code, on a shifted 2×2×2 mesh, with the ions' part from the harmonic modes at Γ. One soft mode can dominate that part in a cell.", "known_error": "These weren't themselves checked against measurements. In 356 oxide cells both constants were a median 2% above those of a method in VASP, whose static constant erred by about 25% against measured oxides. That one was 1.6 to 1.8 times too high for five of nine films with much La or Zr, and only 0.4 to 0.6 of the four highest measured constants, those of Nb₂O₅, SrTa₂O₆, LaLuO₃ and a bismuth borate.", "electronic_dielectric_constant": 3.84, "static_dielectric_constant": 22.7, "mean_born_charges_e": {"Al": 3.03, "Hf": 4.91, "O": -2.27}}, "run_times": ["r²SCAN+rVV10 relaxation, perturbation theory with a field and Allen–Feldman sums in our DFT code (102 atoms): 671 s on 16 vCPUs (AMD EPYC)."]}